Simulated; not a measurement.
{"material": "ZrAl₃ on c-BN(001)", "family": "contacts to nitride semiconductors", "design": {"semiconductor": "c-BN", "face": "(001)", "contact": "ZrAl3"}, "name": "ZrAl₃ on c-BN(001)", "semiconductor": "c-BN", "semiconductor_face": "(001)", "contact": "ZrAl3", "contact_structure": "relaxed from COD 2100751", "contact_space_group": "I4/mmm", "spin": "none, so any magnetic order is left out", "terminating_element": null, "segregated_element": null, "method": "Periodic cells of alternating semiconductor and contact, each with two interfaces and its own orientation of the contact, which takes the strain. The learned potential PET-MAD chose each cell's endings and arrangement. Our DFT code then relaxed all but the semiconductor's middle in r²SCAN (PAW, 480 eV). A barrier joins r²SCAN's Fermi level to the bulk's HSE06 band edges through the electrostatic potential in that middle, with spin–orbit coupling in the valence edge. It and the interface energy are means of the cell's two interfaces. The interface energy is against the bulk semiconductor and the strained contact, whose strain energy is the learned potential's, at the chemical potentials given, which are in the middle of any range that is left free, and against the pure element for any added atoms. That with no reservoir has each cell at the potentials that favour it least, of those that the two crystals allow. A relaxation has settled once its forces are under 0.12 eV/Å and the next step promises under 0.03 eV, or once they are under 0.35 eV/Å and two steps have gained under 0.03 eV.", "check_against_measurements": {"summary": "This method failed its comparison with measurements on such contacts. Against published electron barriers of 13 contacts on GaN and AlN, it was 1.16 eV off (root mean square), though studies of n-type and p-type layers differ by more than that among themselves. Within one study, the difference between two contacts was 1.00 eV off, which is worse than the 0.42 eV of predicting none. AlGaN₂, BN, most compounds and interface energies are unchecked. That comparison came before the search was made to favour stoichiometric faces, and a rerun of most of its cases was still worse than predicting none. The calculated gaps of GaN and AlN are 3.15 and 5.61 eV, against a measured 3.43 (Liu et al., MRS Proceedings) and 6.02 (Physical Review B 82, 075208, 2010). So these values are this method's, and aren't known to be a real contact's.", "properties": {}}, "notes": ["with one cell, the barrier is that of the arrangement found, and another search could give a different one", "every interface is clean and at 0 K; the search lets the outer 3 to 4 Å of each crystal mix, which for a reactive metal can take up most or all of the contact, as that may be only 11 Å thick", "the search is short and can miss the lowest arrangement, and the barriers have no image lowering or band bending", "the k-mesh is shifted to leave out the zone's centre, so states at a band's very edge aren't sampled; a negative barrier means that the Fermi level lies in the band, and its size is rough", "VASP supplied the band edges' small steps from the k-mesh to the true extrema, and the spin–orbit shift", "in choosing the cells, any more or less N than a stoichiometric face has was priced at whichever end of the semiconductor's range of chemical potentials favours it least"], "electron_barrier_eV": 2.88, "hole_barrier_eV": 2.9, "hse06_band_gap_eV": 5.78, "interface_energy_J_per_m2": 3.14, "interface_energy_with_no_reservoir_J_per_m2": 4.14, "values_are": "means over the cells", "cells_without_a_result": 0, "barrier_standard_error_eV": 0.27, "barrier_standard_error_is": "from the 0.27 eV by which such a contact's cells usually scatter", "chemical_potentials_against_the_elements_eV": {"B": -1.32, "N": -1.32, "Zr": -1.06, "Al": -0.35}, "cells": [{"contact_face": "(001)", "contact_strains_percent": [1.0, 1.0], "area_angstrom2": 32.6, "formula": "Al20B45N47Zr8", "electron_barrier_eV": 2.88, "hole_barrier_eV": 2.9, "interface_energy_J_per_m2": 3.14, "rough_electron_barriers_at_the_semiconductors_upper_and_lower_faces_from_the_field_in_its_middle_eV": [2.99, 2.78], "k_mesh": [6, 6, 1], "largest_force_eV_per_angstrom": 0.213, "relaxation_settled": true, "thickest_mixed_layer_angstrom": 0.0, "contact_atoms": 28, "contact_atoms_over_3.6_angstrom_from_the_semiconductors": 18, "structure_from_the_learned_potential": {"lattice_angstrom": [[2.555, 5.11, 0.0], [-5.11, 2.555, 0.0], [-1.85, -2.03, 32.093]], "species": ["Al", "Al", "Al", "Al", "Al", "Zr", "Al", "Zr", "N", "N", "N", "N", "B", "B", "B", "B", "B", "N", "N", "N", "N", "N", "B", "B", "B", "B", "B", "N", "N", "N", "N", "N", "B", "B", "B", "B", "B", "N", "N", "N", "N", "N", "B", "B", "B", "B", "B", "N", "N", "N", "N", "N", "B", "B", "B", "B", "B", "N", "N", "N", "N", "N", "B", "B", "B", "B", "B", "N", "N", "N", "N", "N", "B", "B", "B", "B", "B", "N", "N", "N", "N", "N", "B", "B", "B", "B", "B", "N", "N", "N", "N", "N", "B", "B", "B", "B", "B", "N", "N", "N", "Al", "Zr", "Zr", "Al", "Al", "Al", "Al", "Al", "Al", "Al", "Zr", "Zr", "Al", "Al", "Al", "Al", "Zr", "Zr", "Al", "Al"], "cartesian_positions_angstrom": [[-1.278, 6.439, -12.019], [1.294, 5.195, -11.996], [-2.523, 3.89, -11.847], [0.053, 2.657, -11.803], [-4.153, 3.709, -9.661], [-2.978, 6.328, -9.63], [-1.026, 3.869, -9.556], [-2.252, 1.303, -9.563], [-1.28, 5.251, -8.2], [-3.83, 4.938, -8.149], [-1.282, 2.587, -8.115], [1.274, 5.074, -8.072], [-2.553, 5.084, -7.309], [0.036, 2.522, -7.29], [-0.04, 5.116, -7.26], [-2.268, 2.57, -7.068], [2.264, 5.101, -7.05], [-2.554, 6.382, -6.33], [0.0, 3.828, -6.328], [-2.548, 3.819, -6.329], [-2.562, 1.3, -6.314], [0.004, 1.258, -6.309], [-1.283, 6.396, -5.407], [1.259, 3.818, -5.401], [-3.825, 3.819, -5.402], [-1.251, 3.833, -5.392], [-1.277, 1.278, -5.357], [-1.274, 5.116, -4.524], [-3.823, 5.101, -4.524], [1.273, 5.099, -4.508], [-3.833, 2.547, -4.513], [-1.273, 2.555, -4.505], [-0.002, 5.11, -3.599], [-2.552, 2.555, -3.599], [-2.55, 5.114, -3.603], [0.002, 0.0, -3.593], [0.007, 2.553, -3.605], [0.0, 6.387, -2.71], [-2.555, 3.832, -2.71], [-2.555, 6.387, -2.71], [0.0, 1.278, -2.71], [0.0, 3.832, -2.71], [1.278, 3.832, -1.807], [-1.278, 1.278, -1.807], [-1.278, 3.832, -1.807], [-1.278, 6.387, -1.807], [-3.832, 3.832, -1.807], [1.278, 5.11, -0.903], [-1.278, 2.555, -0.903], [-1.278, 5.11, -0.903], [-3.832, 2.555, -0.903], [-3.832, 5.11, -0.903], [-2.555, 5.11, 0.0], [0.0, 0.0, 0.0], [0.0, 2.555, 0.0], [0.0, 5.11, 0.0], [-2.555, 2.555, 0.0], [-2.555, 6.387, 0.903], [0.0, 1.278, 0.903], [0.0, 3.832, 0.903], [0.0, 6.387, 0.903], [-2.555, 3.832, 0.903], [-1.278, 3.832, 1.807], [-1.278, 6.387, 1.807], [-3.832, 3.832, 1.807], [1.278, 3.832, 1.807], [-1.278, 1.278, 1.807], [-1.278, 5.11, 2.71], [-3.832, 2.555, 2.71], [-3.832, 5.11, 2.71], [1.278, 5.11, 2.71], [-1.278, 2.555, 2.71], [0.001, 2.554, 3.598], [-0.0, 5.115, 3.613], [-2.553, 2.552, 3.608], [-2.555, 5.111, 3.595], [0.0, -0.005, 3.6], [0.004, 1.279, 4.503], [-2.552, 6.379, 4.503], [-2.55, 3.834, 4.506], [-0.01, 6.386, 4.522], [0.006, 3.832, 4.522], [-3.824, 3.831, 5.384], [-1.279, 1.295, 5.389], [-1.283, 3.828, 5.405], [1.312, 3.846, 5.399], [-1.302, 6.373, 5.424], [-3.801, 5.116, 6.285], [-1.293, 2.559, 6.295], [1.307, 5.128, 6.308], [-3.853, 2.543, 6.326], [-1.282, 5.088, 6.355], [0.011, 2.6, 7.103], [0.001, 0.278, 7.179], [-2.578, 4.93, 7.226], [0.056, 5.105, 7.238], [-2.578, 2.496, 7.255], [0.103, 3.746, 8.108], [-2.708, 3.735, 8.153], [0.084, 6.339, 8.145], [1.79, 4.166, 9.057], [0.268, 1.623, 9.278], [-1.27, 4.866, 9.422], [-2.579, 2.366, 9.688], [0.762, 5.59, 11.595], [-1.833, 6.942, 11.609], [-0.634, 3.119, 11.684], [-3.15, 4.451, 11.69], [0.085, 1.224, 13.738], [-1.192, 5.042, 13.771], [-2.475, 2.482, 13.916], [1.376, 3.788, 13.899], [0.724, 5.683, 15.917], [-3.108, 4.413, 15.921], [-0.55, 3.131, 15.918], [-1.832, 6.967, 15.918], [-2.482, 2.458, 17.94], [1.384, 3.799, 17.936], [0.09, 1.23, 18.07], [-1.192, 5.033, 18.078]]}, "structure_relaxed_in_r2scan": {"lattice_angstrom": [[2.555, 5.11, 0.0], [-5.11, 2.555, 0.0], [-1.906, -1.923, 31.849]], "species": ["Al", "Al", "Al", "Al", "Al", "Zr", "Al", "Zr", "N", "N", "N", "N", "B", "B", "B", "B", "B", "N", "N", "N", "N", "N", "B", "B", "B", "B", "B", "N", "N", "N", "N", "N", "B", "B", "B", "B", "B", "N", "N", "N", "N", "N", "B", "B", "B", "B", "B", "N", "N", "N", "N", "N", "B", "B", "B", "B", "B", "N", "N", "N", "N", "N", "B", "B", "B", "B", "B", "N", "N", "N", "N", "N", "B", "B", "B", "B", "B", "N", "N", "N", "N", "N", "B", "B", "B", "B", "B", "N", "N", "N", "N", "N", "B", "B", "B", "B", "B", "N", "N", "N", "Al", "Zr", "Zr", "Al", "Al", "Al", "Al", "Al", "Al", "Al", "Zr", "Zr", "Al", "Al", "Al", "Al", "Zr", "Zr", "Al", "Al"], "cartesian_positions_angstrom": [[-1.289, 6.345, -11.938], [1.25, 5.098, -11.939], [-2.53, 3.792, -11.815], [0.042, 2.55, -11.776], [-4.119, 3.681, -9.55], [-2.98, 6.325, -9.579], [-0.994, 3.89, -9.515], [-2.213, 1.321, -9.552], [-1.269, 5.225, -8.185], [-3.836, 4.96, -8.135], [-1.269, 2.592, -8.104], [1.27, 5.084, -8.075], [-2.548, 5.087, -7.299], [0.03, 2.529, -7.278], [-0.024, 5.11, -7.26], [-2.336, 2.578, -7.114], [2.344, 5.107, -7.117], [-2.557, 6.382, -6.334], [-0.008, 3.824, -6.321], [-2.548, 3.829, -6.325], [-2.556, 1.298, -6.321], [0.007, 1.259, -6.314], [-1.281, 6.396, -5.429], [1.259, 3.826, -5.424], [-3.827, 3.824, -5.421], [-1.26, 3.836, -5.413], [-1.274, 1.275, -5.394], [-1.277, 5.115, -4.518], [-3.836, 5.107, -4.522], [1.276, 5.106, -4.509], [-3.831, 2.552, -4.515], [-1.273, 2.555, -4.51], [-0.001, 5.111, -3.61], [-2.554, 2.555, -3.609], [-2.558, 5.11, -3.616], [0.004, -0.0, -3.609], [0.001, 2.554, -3.608], [0.0, 6.387, -2.71], [-2.555, 3.832, -2.71], [-2.555, 6.387, -2.71], [0.0, 1.278, -2.71], [0.0, 3.832, -2.71], [1.278, 3.832, -1.807], [-1.278, 1.278, -1.807], [-1.278, 3.832, -1.807], [-1.278, 6.387, -1.807], [-3.832, 3.832, -1.807], [1.278, 5.11, -0.903], [-1.278, 2.555, -0.903], [-1.278, 5.11, -0.903], [-3.832, 2.555, -0.903], [-3.832, 5.11, -0.903], [-2.555, 5.11, 0.0], [0.0, 0.0, 0.0], [0.0, 2.555, 0.0], [0.0, 5.11, 0.0], [-2.555, 2.555, 0.0], [-2.555, 6.387, 0.903], [0.0, 1.278, 0.903], [0.0, 3.832, 0.903], [0.0, 6.387, 0.903], [-2.555, 3.832, 0.903], [-1.278, 3.832, 1.807], [-1.278, 6.387, 1.807], [-3.832, 3.832, 1.807], [1.278, 3.832, 1.807], [-1.278, 1.278, 1.807], [-1.278, 5.11, 2.71], [-3.832, 2.555, 2.71], [-3.832, 5.11, 2.71], [1.278, 5.11, 2.71], [-1.278, 2.555, 2.71], [0.002, 2.559, 3.613], [-0.003, 5.105, 3.617], [-2.558, 2.551, 3.612], [-2.554, 5.112, 3.61], [0.003, 0.001, 3.61], [-0.002, 1.28, 4.508], [-2.549, 6.386, 4.514], [-2.56, 3.831, 4.506], [-0.015, 6.381, 4.518], [-0.001, 3.834, 4.526], [-3.822, 3.831, 5.406], [-1.294, 1.291, 5.397], [-1.292, 3.832, 5.424], [1.303, 3.838, 5.413], [-1.302, 6.375, 5.45], [-3.818, 5.112, 6.3], [-1.304, 2.557, 6.296], [1.291, 5.125, 6.311], [-3.864, 2.545, 6.338], [-1.287, 5.085, 6.373], [-0.004, 2.55, 7.107], [-0.014, 0.28, 7.184], [-2.607, 4.968, 7.292], [0.05, 5.111, 7.229], [-2.584, 2.497, 7.254], [0.111, 3.706, 8.122], [-2.721, 3.719, 8.156], [0.085, 6.35, 8.154], [1.802, 4.068, 8.965], [0.087, 1.545, 9.254], [-1.237, 4.88, 9.39], [-2.67, 2.44, 9.686], [0.67, 5.651, 11.594], [-1.921, 6.996, 11.586], [-0.726, 3.158, 11.666], [-3.208, 4.49, 11.616], [-0.0, 1.241, 13.655], [-1.28, 5.067, 13.695], [-2.565, 2.504, 13.81], [1.286, 3.808, 13.774], [0.652, 5.705, 15.823], [-3.183, 4.438, 15.816], [-0.634, 3.149, 15.811], [-1.915, 6.99, 15.823], [-2.576, 2.492, 17.82], [1.323, 3.81, 17.828], [0.006, 1.252, 17.958], [-1.258, 5.052, 17.964]]}}], "notes_on_the_results": {"notes": ["the search could add or remove atoms at the chemical potentials given, as if from a reservoir, and the interface energy includes what that gained; had the two crystals been their only source, with pure elements left over, the same cells would give 4.14 J/m², or less if those elements reacted in turn"]}, "run_times": ["structure search with the learned potential PET-MAD (120 atoms): 858 s on 16 vCPUs (AMD EPYC).", "r²SCAN relaxation in our DFT code (120 atoms): 297 s on 16 vCPUs (Intel Xeon).", "r²SCAN single point in our DFT code (120 atoms): 183 s on 16 vCPUs (AMD EPYC)."]}